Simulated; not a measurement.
{"formula": "LiPbPuO5", "space_group": "C2/c", "property": "electric field gradients and quadrupole couplings", "method": {"name": "r²SCAN+U (U = 1 eV on Pu)", "program": "dft", "known_error": "In our tests on 74 crystals, none a known magnet or with a U, 83 quadrupole couplings lay typically 10% from the measured ones, but small ones can be far off, and in four salts with nearly degenerate d orbitals Fe's Mössbauer splittings were mostly 1.6 to 3 times too large."}, "notes": ["The gradients are for atoms at rest. Vzz is the tensor's principal value of largest size. A coupling is the size of eQVzz/h, for the isotope's tabulated quadrupole moment Q (Stone, IAEA, INDC(NDS)-0833, 2021). A site's number counts its element's sites in the structure's order.", "Spin–orbit coupling is left out, which can move the gradients at and beside Pb and Pu. In our tests it moved some heavy elements' by next to nothing, and Bi's in Bi₂Se₃ by over half.", "We haven't compared a gradient at Pb with measurement, so the known error doesn't cover it.", "The gradients are those of the magnetic state, whose order, uneven filling of the orbitals or slight distortion can give a site a gradient or an asymmetry that the structure's symmetry forbids. Where it makes a site's atoms differ, the largest is given. An NQR line leaves out the hyperfine field of that order, which would split it.", "The remaining notes are on the crystal's structure and ground state.", "With spin–orbit coupling a gap in r²SCAN+U is usually too narrow, so it needn't be nearer the real one than the gap without.", "r²SCAN+U can choose the wrong magnetic order, or give one to a crystal that really has none."], "caution": "The crystal's structure or ground state is in some doubt; see the notes after the results.", "structure": {"cell": {"a": 7.094, "b": 9.471, "c": 8.018, "beta": 115.11}, "sites": [["Li", "4e", 0, 0.0534, 0.25], ["Pb", "4e", 0, 0.435, 0.25], ["Pu", "4c", 0.25, 0.25, 0], ["O", "4e", 0, 0.6784, 0.25], ["O", "8f", 0.0602, 0.1921, 0.0901], ["O", "8f", 0.2459, 0.4453, 0.0932]], "relaxed_in": "r²SCAN+U (U = 1 eV on Pu)", "starting_structure": "a calculated one from the Alexandria database"}, "values": {"sites": {"Li": {"Vzz_1e21_V_per_m2": -0.089, "asymmetry": 0.65, "Vzz_axis": "at 32° to its shortest bond (to O)", "isotope": "7Li", "quadrupole_coupling_size_MHz": 0.086, "highest_NQR_line_MHz": 0.046}, "Pb": {"Vzz_1e21_V_per_m2": 31.5, "asymmetry": 0.66}, "Pu": {"Vzz_1e21_V_per_m2": null}, "O1": {"Vzz_1e21_V_per_m2": -5.27, "asymmetry": 0.39, "isotope": "17O", "quadrupole_coupling_size_MHz": 3.26, "highest_NQR_line_MHz": 0.952}, "O2": {"Vzz_1e21_V_per_m2": 5.41, "asymmetry": 0.06, "isotope": "17O", "quadrupole_coupling_size_MHz": 3.35, "highest_NQR_line_MHz": 1.0}, "O3": {"Vzz_1e21_V_per_m2": 4.11, "asymmetry": 0.8, "isotope": "17O", "quadrupole_coupling_size_MHz": 2.54, "highest_NQR_line_MHz": 0.695}}}, "ground_state": {"method": "r²SCAN+U", "program": "dft", "energy_above_hull_meV_per_atom": 119, "magnetic_order": "antiferromagnetic"}, "notes_on_the_results": {"notes": ["In 10²¹ V/m², Vzz comes out as +73.8 (asymmetry 0.76) at Pu. That isn't given as a value, since the f shell may be partly filled, and this calculation can't be relied on for which of its orbitals are filled.", "The remaining notes are on the crystal's structure and ground state.", "The ground state's moments on plutonium are the spins alone, without the orbital moments that spin–orbit coupling brings. The real moments on plutonium, and their order, may be quite different, or they may vanish.", "The electrons with a U may settle in several states, and this is the lowest that a search found in this cell."]}, "run_times": {"this_property": ["r²SCAN+U single point with electric field gradients (16 atoms, 160 k-points, spin-polarised): 25 s on 16 vCPUs (AMD EPYC)."]}}